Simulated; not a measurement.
{"material": "amorphous SiO₂/largely crystalline HfO₂ with an oxide layer of 50% Sm and 50% Ti", "family": "dipole layers between amorphous silica and largely crystalline hafnia", "design": {"dopant": "Ti", "codopant": "Sm", "share": 50}, "added_cations_1e14_per_cm2": {"Sm": 3.63, "Ti": 3.63}, "method": "Learned potentials made this structure. NEP89 quenched the two films, and PET-MAD relaxed them, and then, with every mass set to 25 u, melted the middle of the stack at 5000 K, held it at 3200 K for 4.5 ps, cooled it to 1400 K in 9 ps and then to 100 K, and relaxed it. r²SCAN in our DFT code at 500 eV (PAW, Γ point, dipole correction) then relaxed it for up to 12 steps, towards 0.12 eV/Å. Atoms tagged 0 stayed where the potentials put them, and those tagged 2 moved as one body. The undoped stacks' and crystalline oxides' values were calculated beforehand in our DFT code, with the same PAW files. A threshold shift is the vacuum step of a blank, which is the same stack with a layer of HfO₂, less this stack's. The learned potential is poor for open 4f shells, so it melted Y in place of Sm, and only the DFT relaxation tells the two apart. There Sm is trivalent, with its 4f electrons held in the core, so their levels are left out of the gap.", "check_against_measurements": "This method missed its check: for six elements, differences between mean shifts were 0.32 V off, where 0.25 was allowed and predicting no change gives 0.44. That supports a large change's direction, and not its size. The other quantities are unchecked. No measured shift was compared for Sm. Measured with Ti alone, in other stacks: about +0.25 V for 1 nm of its oxide (Maeng et al., Applied Physics Letters 96, 082905, 2010).", "limits": "There is no silicon channel, gate metal or fixed charge, and the layer was put at the interface by hand. The potentials have no explicit long-range electrostatics. PET-MAD's energies favour large dipoles more than r²SCAN's do, so it probably exaggerates differences between layers. The slab's free faces can set its gap. The melt's height is fixed by an assumed volume for each oxide, which the added thickness mostly repeats.", "note": "This is one small glass. Its step scatters from glass to glass by 0.6 to 1.2 V, depending on the layer, so only the mean of many is a prediction. A state's shares are as our DFT code divides it among the atoms, and another division would give other shares.", "caution": "Some of these results are doubtful; see the notes after them.", "zero_of_the_shifts": "The blank only adds HfO₂ to HfO₂, which should shift nothing, yet its vacuum step lies 0.26 ± 0.05 V from that of the stack with no layer, for an unknown cause. So the zero of these shifts is unsure by about that much, and those from the blank were mostly more negative than the measured ones. This layer's mean shift is negative from the blank and positive from the stack with no layer, so the calculation doesn't show which way it moves a threshold.", "threshold_shift_of_all_cells_V": {"mean": -0.202, "standard_error": 0.065, "cells": 126, "mean_from_the_stack_with_no_layer": 0.062}, "r2SCAN": {"vacuum_step_hafnia_less_silica_eV": -1.223, "slab_gap_eV": 3.485, "highest_filled_state_shares": {"Si": 0.0, "O": 0.94, "Hf": 0.03, "Sm": 0.02, "Ti": 0.01}, "lowest_empty_state_shares": {"Si": 0.01, "O": 0.2, "Hf": 0.02, "Sm": 0.02, "Ti": 0.75}, "threshold_shift_V": 0.602, "largest_force_left_eV_per_angstrom": 0.105, "dopants": {"Sm": {"effective_coordination_number": 5.57, "oxygen_bond_angstrom": 2.322, "share_of_its_oxygens_on_Si": 0.32, "share_of_its_oxygens_on_Hf": 0.74}, "Ti": {"effective_coordination_number": 3.89, "oxygen_bond_angstrom": 1.843, "share_of_its_oxygens_on_Si": 0.33, "share_of_its_oxygens_on_Hf": 0.6}}, "Si_O_Si_bridges": 42, "oxygens_on_one_Si": 12, "O_O_bonds": 0}, "structure_from_the_learned_potentials": {"cell_angstrom": [10.5, 10.5, 29.0], "elements": "Si O O Si Si O O O O Si O O O Si O Si O Si O O O O Si O Si Si Si Si O O Si O O O Si Si Si Si O O O O Si O O O Si O O O O O O O O Si O O O O O O O O O Si O Si O Si O Si O O O Hf O O Hf O Hf Hf Hf O O Hf Hf O Hf O O O Hf O Hf O O O O O Hf Hf O O Hf O Hf O O O O O O Hf Hf O O Hf O O O O O Hf O Hf O O O Hf O Hf O O O Hf Hf O O Hf O O O O O Sm O O Sm O Ti Ti O O O O O O O O Sm Ti O Ti O Sm", "tags": "0111101011101010110111000111001100110100100001010011111111011110001000012122112121212112222112111121222122111121111221221211222222122112121121211111111111111111111111", "positions_angstrom": [[6.169, 8.598, 8.397], [0.42, 2.85, 11.438], [9.373, 3.128, 9.539], [9.984, 9.929, 10.829], [3.945, 5.094, 11.696], [3.147, 6.063, 6.638], [1.513, 3.772, 13.567], [7.966, 6.501, 5.894], [5.624, 8.299, 9.865], [10.138, 0.334, 13.734], [0.976, 1.276, 13.513], [3.481, 0.656, 8.057], [6.597, 4.87, 12.504], [1.668, 5.991, 7.328], [5.238, 8.318, 12.633], [1.436, 3.488, 6.028], [2.86, 5.246, 16.166], [1.505, 2.484, 12.55], [7.749, 8.847, 8.588], [8.839, 7.512, 15.728], [4.914, 1.274, 10.084], [1.097, 9.957, 10.844], [9.06, 3.06, 6.374], [9.16, 4.525, 7.018], [2.323, 1.757, 8.245], [9.973, 3.978, 10.768], [7.85, 5.764, 11.998], [1.499, 6.116, 10.303], [2.502, 4.258, 5.015], [5.231, 5.897, 5.238], [8.55, 7.625, 9.426], [8.998, 4.598, 11.887], [0.892, 1.212, 8.766], [1.892, 6.64, 8.807], [4.728, 7.984, 11.146], [7.718, 7.617, 14.577], [6.396, 6.218, 6.381], [1.944, 8.819, 11.648], [6.425, 4.864, 7.319], [9.197, 1.808, 7.408], [8.148, 6.786, 13.25], [5.918, 7.503, 7.237], [6.14, 3.351, 6.742], [2.119, 2.193, 6.692], [5.834, 2.175, 7.811], [2.926, 2.804, 9.345], [3.899, 4.96, 5.665], [3.387, 8.835, 10.925], [10.445, 3.09, 5.434], [4.702, 3.563, 5.992], [2.486, 5.032, 11.006], [2.878, 1.969, 11.866], [0.159, 5.266, 10.109], [1.344, 7.332, 11.328], [4.422, 6.344, 18.28], [3.858, 2.385, 10.625], [4.616, 6.38, 11.046], [9.291, 0.564, 9.906], [7.493, 2.953, 5.859], [5.15, 1.544, 17.153], [7.831, 6.604, 10.556], [9.578, 8.459, 10.323], [4.971, 0.051, 14.664], [9.209, 6.753, 8.225], [0.376, 6.528, 6.407], [5.028, 0.92, 8.476], [9.584, 10.056, 12.414], [9.854, 1.72, 8.89], [5.696, 10.062, 7.976], [9.309, 6.097, 6.777], [1.32, 4.409, 7.388], [9.996, 6.448, 16.2], [7.448, 10.189, 22.167], [3.792, 8.115, 15.297], [2.194, 2.453, 23.932], [5.698, 3.825, 22.457], [0.239, 0.973, 18.617], [0.608, 4.001, 18.344], [3.95, 6.408, 23.56], [2.056, 8.878, 20.276], [2.197, 3.823, 22.46], [3.75, 1.345, 15.809], [9.197, 9.075, 22.46], [5.539, 1.147, 19.965], [5.7, 5.263, 23.983], [7.237, 2.436, 19.937], [0.344, 7.604, 19.666], [7.446, 7.663, 21.976], [0.45, 6.41, 23.56], [0.445, 7.662, 21.975], [9.197, 7.704, 23.933], [5.75, 8.456, 20.182], [1.963, 10.218, 18.545], [5.699, 0.013, 23.983], [2.527, 4.958, 18.122], [2.442, 0.029, 16.574], [9.229, 6.222, 20.032], [9.253, 3.364, 20.223], [2.194, 7.703, 23.935], [9.112, 2.198, 16.677], [2.197, 9.074, 22.461], [7.449, 6.41, 23.559], [3.942, 7.662, 21.976], [7.302, 9.137, 14.151], [0.448, 1.16, 23.558], [0.447, 10.187, 22.169], [0.673, 2.517, 19.803], [5.682, 3.687, 20.392], [2.44, 1.23, 19.788], [7.326, 6.246, 18.218], [0.444, 2.411, 21.973], [7.66, 1.11, 18.547], [7.655, 8.943, 18.216], [9.156, 4.865, 18.536], [7.656, 7.681, 19.739], [9.197, 0.013, 23.983], [3.941, 2.411, 21.974], [7.093, 2.492, 16.767], [0.449, 4.939, 22.17], [2.198, 0.012, 23.984], [4.306, 2.841, 14.466], [5.695, 2.454, 23.929], [2.162, 2.717, 15.81], [3.81, 7.721, 19.726], [2.2, 5.262, 23.985], [3.948, 1.16, 23.558], [9.195, 2.454, 23.929], [3.948, 4.938, 22.17], [5.695, 7.704, 23.931], [9.198, 3.825, 22.457], [6.187, 1.789, 12.608], [7.448, 1.161, 23.556], [3.947, 10.187, 22.17], [6.904, 2.78, 14.749], [4.661, 3.68, 11.224], [5.697, 9.075, 22.459], [4.03, 2.507, 19.894], [7.443, 2.414, 21.973], [2.262, 3.721, 20.37], [7.083, 0.713, 14.147], [9.199, 5.263, 23.983], [9.264, 8.807, 20.334], [7.448, 4.94, 22.167], [0.79, 6.757, 15.359], [3.836, 9.237, 18.462], [10.442, 3.045, 15.37], [2.106, 6.473, 19.454], [10.24, 6.556, 17.828], [5.899, 10.214, 18.363], [1.925, 9.069, 13.214], [5.833, 3.348, 13.316], [5.889, 6.068, 17.054], [7.267, 0.477, 16.113], [9.447, 4.9, 16.202], [10.319, 10.036, 15.124], [6.294, 7.196, 15.353], [0.523, 8.913, 18.055], [3.954, 5.042, 13.308], [7.518, 3.678, 18.378], [3.722, 3.485, 18.222], [9.187, 10.422, 17.324], [2.981, 4.162, 14.747], [9.001, 1.471, 13.981], [5.145, 8.667, 14.423], [5.978, 4.47, 16.512], [1.679, 8.689, 15.273]]}, "structure_after_r2SCAN": {"cell_angstrom": [10.5, 10.5, 29.0], "elements": "Si O O Si Si O O O O Si O O O Si O Si O Si O O O O Si O Si Si Si Si O O Si O O O Si Si Si Si O O O O Si O O O Si O O O O O O O O Si O O O O O O O O O Si O Si O Si O Si O O O Hf O O Hf O Hf Hf Hf O O Hf Hf O Hf O O O Hf O Hf O O O O O Hf Hf O O Hf O Hf O O O O O O Hf Hf O O Hf O O O O O Hf O Hf O O O Hf O Hf O O O Hf Hf O O Hf O O O O O Sm O O Sm O Ti Ti O O O O O O O O Sm Ti O Ti O Sm", "tags": "0111101011101010110111000111001100110100100001010011111111011110001000012122112121212112222112111121222122111121111221221211222222122112121121211111111111111111111111", "positions_angstrom": [[6.169, 8.598, 8.397], [0.466, 2.878, 11.383], [9.388, 3.145, 9.518], [10.062, 9.929, 10.78], [3.953, 5.17, 11.601], [3.147, 6.063, 6.638], [1.676, 3.883, 13.401], [7.966, 6.501, 5.894], [5.714, 8.357, 9.89], [10.297, 0.404, 13.646], [1.116, 1.367, 13.449], [3.481, 0.656, 8.057], [6.586, 5.034, 12.436], [1.668, 5.991, 7.328], [5.303, 8.235, 12.595], [1.436, 3.488, 6.028], [3.027, 5.455, 16.043], [1.606, 2.561, 12.458], [7.749, 8.847, 8.588], [9.03, 7.697, 15.608], [4.958, 1.305, 10.071], [1.174, 9.964, 10.756], [9.06, 3.06, 6.374], [9.16, 4.525, 7.018], [2.323, 1.757, 8.245], [9.984, 3.996, 10.748], [7.911, 5.818, 11.96], [1.508, 6.138, 10.304], [2.502, 4.258, 5.015], [5.231, 5.897, 5.238], [8.575, 7.653, 9.406], [8.976, 4.566, 11.873], [0.892, 1.212, 8.766], [1.892, 6.64, 8.807], [4.766, 7.991, 11.103], [7.886, 7.734, 14.469], [6.396, 6.218, 6.381], [2.031, 8.867, 11.603], [6.425, 4.864, 7.319], [9.197, 1.808, 7.408], [8.303, 6.809, 13.207], [5.918, 7.503, 7.237], [6.14, 3.351, 6.742], [2.119, 2.193, 6.692], [5.834, 2.175, 7.811], [2.97, 2.83, 9.295], [3.899, 4.96, 5.665], [3.471, 8.905, 10.884], [10.445, 3.09, 5.434], [4.702, 3.563, 5.992], [2.494, 5.013, 10.926], [2.954, 1.982, 11.792], [0.131, 5.334, 10.153], [1.447, 7.362, 11.332], [4.666, 6.463, 18.167], [3.918, 2.438, 10.571], [4.587, 6.415, 10.846], [9.306, 0.564, 9.907], [7.493, 2.953, 5.859], [5.312, 1.739, 16.911], [7.872, 6.644, 10.536], [9.651, 8.467, 10.264], [5.126, 0.155, 14.49], [9.209, 6.753, 8.225], [0.376, 6.528, 6.407], [5.028, 0.92, 8.476], [9.734, 10.054, 12.374], [9.854, 1.72, 8.89], [5.696, 10.062, 7.976], [9.309, 6.097, 6.777], [1.32, 4.409, 7.388], [10.105, 6.533, 16.044], [7.73, 10.374, 21.984], [4.024, 8.221, 15.328], [2.476, 2.638, 23.75], [5.98, 4.01, 22.274], [0.491, 1.104, 18.521], [0.831, 4.128, 18.134], [4.232, 6.593, 23.377], [2.314, 9.056, 20.116], [2.48, 4.008, 22.276], [3.917, 1.504, 15.59], [9.479, 9.26, 22.277], [5.77, 1.325, 19.749], [5.982, 5.448, 23.8], [7.488, 2.564, 19.767], [0.602, 7.76, 19.491], [7.728, 7.848, 21.793], [0.732, 6.595, 23.377], [0.727, 7.847, 21.792], [9.48, 7.89, 23.75], [6.004, 8.604, 20.007], [2.23, 10.382, 18.401], [5.982, 0.198, 23.8], [2.746, 5.103, 17.991], [2.676, 0.21, 16.442], [9.508, 6.395, 19.877], [9.516, 3.54, 20.05], [2.477, 7.888, 23.752], [9.275, 2.295, 16.497], [2.479, 9.259, 22.278], [7.732, 6.595, 23.376], [4.224, 7.847, 21.794], [7.448, 9.224, 13.975], [0.73, 1.346, 23.374], [0.73, 10.373, 21.986], [0.938, 2.684, 19.624], [5.962, 3.867, 20.215], [2.724, 1.425, 19.592], [7.553, 6.351, 18.128], [0.726, 2.596, 21.79], [7.893, 1.241, 18.388], [7.898, 9.009, 18.021], [9.363, 5.007, 18.399], [7.91, 7.831, 19.584], [9.48, 0.198, 23.8], [4.223, 2.596, 21.791], [7.278, 2.633, 16.61], [0.732, 5.124, 21.987], [2.48, 0.197, 23.801], [4.468, 3.05, 14.257], [5.977, 2.64, 23.746], [2.367, 2.899, 15.656], [4.061, 7.86, 19.575], [2.483, 5.447, 23.802], [4.23, 1.346, 23.375], [9.477, 2.64, 23.746], [4.23, 5.123, 21.987], [5.978, 7.889, 23.748], [9.48, 4.011, 22.274], [6.359, 1.846, 12.461], [7.731, 1.346, 23.373], [4.229, 10.372, 21.987], [7.092, 2.889, 14.593], [4.693, 3.742, 11.196], [5.979, 9.26, 22.276], [4.304, 2.706, 19.707], [7.725, 2.599, 21.79], [2.523, 3.92, 20.169], [7.247, 0.788, 14.0], [9.481, 5.448, 23.8], [9.534, 8.993, 20.128], [7.731, 5.125, 21.984], [0.84, 6.654, 15.075], [4.036, 9.314, 18.269], [10.588, 3.266, 15.2], [2.344, 6.638, 19.306], [10.484, 6.692, 17.64], [6.104, 10.326, 18.076], [2.058, 9.161, 13.16], [6.013, 3.401, 13.178], [6.122, 6.194, 16.961], [7.394, 0.58, 15.97], [9.425, 5.046, 16.144], [10.489, 10.117, 15.029], [6.49, 7.333, 15.277], [0.849, 9.024, 17.841], [3.923, 5.342, 13.198], [7.749, 3.801, 18.216], [3.993, 3.68, 18.036], [9.449, 10.511, 17.175], [3.121, 4.37, 14.614], [9.144, 1.531, 13.83], [5.298, 8.759, 14.34], [6.192, 4.614, 16.366], [1.834, 8.667, 15.268]]}, "notes_on_the_results": {"known_limit": "Where our DFT code holds a lanthanide's 4f shell in the core, it uses pslibrary's PAW files with an added f projector. That projector was set by agreement with VASP, so a repeat in VASP isn't wholly independent. "}, "run_times": ["melt and quench of 2 cells with the learned potential PET-MAD, 64 runs (166 atoms): 2,433 to 7,972 s each on 4 vCPUs (AMD EPYC, Intel Xeon).", "r²SCAN relaxation in our DFT code, 128 runs (166 atoms): 126 to 1,040 s each on 16 vCPUs (AMD EPYC, Intel Xeon).", "HSE06 single point in our DFT code, 4 runs (166 atoms): 474 to 921 s each on 16 vCPUs (AMD EPYC)."]}